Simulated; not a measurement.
{"formula": "Pt12AuIn3", "space_group": "P4/mmm", "property": "electric field gradients and quadrupole couplings", "method": {"name": "r²SCAN", "program": "our DFT code", "known_error": "In our tests on 74 crystals, 83 quadrupole couplings of various elements lay typically 10% from the measured ones, and within 25% four times in five, though small ones can be far off."}, "notes": ["The gradients are for atoms at rest. Vzz is the tensor's principal value of largest size. A coupling is the size of eQVzz/h, for the isotope's tabulated quadrupole moment Q (Stone, IAEA, INDC(NDS)-0833, 2021). A site's number counts its element's sites in the structure's order. The gradients are calculated with harder PAW data than usual, which can change the gradients at elements other than Au by about a tenth.", "Spin–orbit coupling is left out, which can move the gradients at and beside Pt, Au and In. In our tests it moved some heavy elements' by next to nothing, and Bi's in Bi₂Se₃ by over half."], "caution": "Some of these results are doubtful; see the notes after them.", "structure": {"cell": {"a": 4.007, "c": 16.031}, "sites": [["Pt", "1a", 0, 0, 0], ["Pt", "1b", 0, 0, 0.5], ["Pt", "2g", 0, 0, 0.2498], ["Pt", "4i", 0, 0.5, 0.1249], ["Pt", "4i", 0, 0.5, 0.3745], ["Au", "1c", 0.5, 0.5, 0], ["In", "1d", 0.5, 0.5, 0.5], ["In", "2h", 0.5, 0.5, 0.2486]], "relaxed_in": "r²SCAN", "starting_structure": "a calculated one from the Alexandria database"}, "values": {"sites": {"In1": {"Vzz_1e21_V_per_m2": null}, "In2": {"Vzz_1e21_V_per_m2": -0.81, "asymmetry": 0.0, "isotope": "115In", "quadrupole_coupling_size_MHz": 15.1, "highest_NQR_line_MHz": 2.52}}}, "ground_state": {"method": "r²SCAN", "program": "our DFT code", "energy_above_hull_meV_per_atom": 23, "magnetic_order": "none"}, "notes_on_the_results": {"notes": ["In 10²¹ V/m², Vzz comes out as −0.01 (asymmetry 0.00) at In1. That isn't given as a value, since it changes much with the k-points.", "By Löwdin's projections, Au's d orbitals hold 9.65 electrons, and dxy + dx²−y² − (dxz + dyz)/2 − dz² is −0.02, with z along the axis of Vzz. These counts move charge from anions to cations, so they compare only between sites with like neighbours, and to about 0.03 electron. A positive imbalance makes Vzz more positive, but uneven p orbitals, which aren't counted, often outweigh it.", "The gradient at Pt1, Pt2, Pt3, Pt4 and Pt5 is what is left of large parts that cancel. In our repeats of gradients over 0.3 × 10²¹ V/m² that passed our other checks, our DFT code's and VASP's sizes differed by over a quarter at 3 of 36 sites of Pd and 12 of 55 of Pt.", "At Pt1, Pt2, Pt3, Pt4, Pt5 and In2, a coarser mesh of k-points may change the gradient by up to a quarter, or by 0.04 × 10²¹ V/m² where it is small."]}, "run_times": {"this_property": ["Our DFT code, r²SCAN single point with electric field gradients (16 atoms, 726 k-points, 800 eV cutoff): 45 s on 16 vCPUs (AMD EPYC).", "Our DFT code, r²SCAN single point with electric field gradients (16 atoms, 324 k-points, 800 eV cutoff): 1.7 min on 4 vCPUs (AMD EPYC).", "Our DFT code, r²SCAN single point (16 atoms, 864 k-points): 34 s on 16 vCPUs (AMD EPYC).", "Together these used 28 vCPU-minutes."]}}